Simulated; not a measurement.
{"formula": "RbNaNpCl6", "space_group": "P-31c", "property": "magnetic ordering temperature, exchange couplings and magnons", "method": {"name": "r²SCAN+U (U = 1 eV on Np) fit to collinear orders' energies, with a classical Monte Carlo", "program": "The DFT code and UppASD 6.0.2", "known_error": "Our tests had too few crystals with such spins to give its error."}, "notes": ["These values belong to the calculated collinear order, which may well not be the real one, and another order would have others.", "The couplings are from the energies of collinear orders, with the relaxed crystal held. 9 runs were made, in cells of up to 36 atoms. The k-meshes have 8 to 32 points.", "The remaining notes are on the crystal's structure and ground state.", "The ground state's moments on neptunium are the spins alone, without the orbital moments that spin–orbit coupling brings. The real moments on neptunium, and their order, may be quite different, or they may vanish.", "With spin–orbit coupling a gap in r²SCAN+U is usually too narrow, so it needn't be nearer the real one than the gap without.", "r²SCAN+U can choose the wrong magnetic order, or give one to a crystal that really has none."], "caution": "Some of these results are doubtful; see the notes after them.", "values": {"curie_temperature_K": null}, "structure": {"cell": {"a": 7.097, "c": 14.134}, "sites": [["Rb", "2b", 0, 0, 0], ["Na", "2c", "1/3", "2/3", 0.25], ["Np", "2d", "2/3", "1/3", 0.25], ["Cl", "12i", 0.0195, 0.3764, 0.6437]], "relaxed_in": "r²SCAN+U (U = 1 eV on Np)", "starting_structure": "a calculated one from the Alexandria database"}, "ground_state": {"method": "r²SCAN+U", "program": "dft", "energy_above_hull_meV_per_atom": 4, "magnetic_order": "ferromagnetic", "kind_of_order_is_decided_in_this_method": false}, "notes_on_the_results": {"notes": ["Because of the f moments of Np, none of the figures below is given as a value.", "They are fitted to E = −Σ J e·e over pairs of unit vectors, so a positive J favours parallel spins. There are 2 couplings, out to 8.2 Å, which take in those of longer bonds. The fit misses the energies by 0.00 meV per spin, where those energies span 0.02 meV per spin. The spins are Np 3.0 μB, by the orders' net moments. Spin–orbit coupling is left out, and the functional describes the f moments of Np badly, so what follows may be far from the truth.", "No coupling reaches 0.01 meV, so its spins are as good as free, and there are no values.", "The remaining notes are on the crystal's structure and ground state.", "The magnetic order is undecided, since the lowest states are too close to rank with confidence. The spins lie 7.1 Å or more apart and hardly couple, so they would be paramagnetic at all but the lowest temperatures."]}, "run_times": {"this_property": ["r²SCAN+U single point, 2 runs (18 atoms, 32 k-points, spin-polarised): 32 to 38 s each on 4 vCPUs (AMD EPYC).", "r²SCAN+U single point, 7 runs (36 atoms, spin-polarised): from 29 s (12 k-points) to 62 s (16 k-points) on 16 vCPUs, summing to 5.1 min.", "Together these used 87 vCPU-minutes."]}}